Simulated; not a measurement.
{"formula": "La2AuZn5", "space_group": "Cmcm", "property": "orbital make-up of the electronic states", "method": {"name": "r²SCAN, with Löwdin's projections of the states", "program": "our DFT code", "known_error": "In our tests on 61 crystals, our DFT code and VASP agreed within 0.05 eV on a centre and 1 point on a share nine times in ten, but another choice of orbitals often changes a share by 10 to 60% of itself, and typically moves a centre by 0.1 eV, or by 0.3 for an early metal's d and 0.7 for a metal's p."}, "notes": ["Our DFT code projects the states on free atoms' orbitals, made orthogonal by Löwdin's method, and our own script averages over energy, so counts and shares are approximate.", "A shell's centre is the mean energy of the middle 80% of its filled states, over all its element's atoms, and its marks are the means around their 10% and 90% points. Its count includes its share of the bonds, so a formally empty shell has one too.", "In our tests against measurement (in arXiv:1505.05245 and arXiv:2007.11150), r²SCAN put the d states of Zn and Cd 1.6 to 3.2 eV too high.", "Energies are from the Fermi level, and states are counted down to −12 eV, or −17 for La 5d and Zn 3d. A shell may have gaps between its marks, so its centre is a mean and needn't be a level. Weight in a distant band can pull a mark far out, and the centre too.", "Densities of states are of both spins, and are converged to about 5%, except beside narrow peaks and in dips. Those at the Fermi level are averaged over about 0.1 eV, so beside a steep edge they take in its tail.", "The d shell of La is wide enough to take in part of the neighbours' states, so its weight in the filled states and at the Fermi level can be too high.", "The f shell of La is empty in the free atom, so its count is mixed in from other states, and its weight in the filled states and at the Fermi level depends much on the projection.", "These states are calculated without spin–orbit coupling, which would split Au 5d."], "caution": "Some of these results are doubtful; see the notes after them.", "values": {"filled_shells": {"La 5d": {"electrons_per_atom": 2.7, "centre_eV": -2.15, "lower_mark_eV": -6.0, "upper_mark_eV": -0.2}, "La 4f": {"electrons_per_atom": 0.2, "centre_eV": -1.55, "lower_mark_eV": -5.4, "upper_mark_eV": -0.1}, "Au 5d": {"electrons_per_atom": 9.6, "centre_eV": -4.89, "lower_mark_eV": -5.6, "upper_mark_eV": -4.3}, "Zn 3d": {"electrons_per_atom": 10.0, "centre_eV": -7.36, "lower_mark_eV": -7.8, "upper_mark_eV": -6.9}}, "states_at_the_fermi_level_per_eV_per_atom": 0.61, "mean_states_per_eV_per_atom_in_ranges_from_the_fermi_level": {"−1.5 to 0 eV": 0.51, "−0.3 to 0 eV": 0.59, "0 to 0.3 eV": 0.64, "0 to 1.5 eV": 0.51}, "shares_at_the_fermi_level_percent": {"La 5d": 48, "La 4f": 6, "Au 5d": 1, "Zn 3d": 1, "the rest": 44}, "states_at_the_fermi_level_per_eV_per_atom_of_its_element": {"La 5d": 1.17, "La 4f": 0.14, "Au 5d": 0.07, "Zn 3d": 0.009}}, "structure": {"cell": {"a": 4.384, "b": 16.662, "c": 9.088}, "sites": [["La", "4a", 0, 0, 0], ["La", "4c", 0, 0.2005, 0.25], ["Au", "4c", 0, 0.5547, 0.25], ["Zn", "4c", 0, 0.3977, 0.25], ["Zn", "8f", 0, 0.1841, 0.611], ["Zn", "8f", 0, 0.3447, 0.5157]], "relaxed_in": "r²SCAN", "starting_structure": "a calculated one from the Alexandria database"}, "ground_state": {"method": "r²SCAN", "program": "our DFT code", "energy_above_hull_meV_per_atom": 15, "magnetic_order": "none"}, "notes_on_the_results": {"notes": ["Within 1.5 eV of the Fermi level the density of states, per eV and atom and averaged over about 0.1 eV, is highest (0.67) at −0.70 eV. It stays above half of that from −1.08 to +0.97 eV. Within 1.5 eV of the Fermi level it is lowest (0.28) at +1.10 eV.", "The rest of the states lies in shells that aren't named, such as most elements' outer s, or in no orbital, as between the atoms. At the Fermi level it is so large that the named shells are a poor description. Most metals' empty p shells aren't projected on, so their neighbours' counts and shares take in part of that weight."]}, "run_times": {"this_property": ["Our DFT code, r²SCAN single point with density of states (16 atoms, 324 k-points, 2,048-point k-mesh for the density of states): 99 s on 16 vCPUs (AMD EPYC)."]}}